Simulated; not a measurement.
{"formula": "Sc4NiRh2Pd", "space_group": "R-3m", "property": "relaxed structure and formation energy", "method": {"name": "r²SCAN", "program": "dft", "known_error": "On alloys and other crystals with few anions or none in our tests, it missed measured formation enthalpies by 0.05 eV per atom and volumes by 1.5% on average. Its competing phases and elements may have used any of our builds. Put on one zero, their energies agreed within 0.13 meV per atom in nine of ten, but about one magnetic run in fifty ended in another state."}, "notes": ["A learned potential took the relaxation's first steps, and DFT finished it. No distortion of lower symmetry was looked for, except any that an order of spins or orbitals brings, so the crystal may be unstable against one.", "The hull is built from a list of measured and predicted phases of these elements, in the same method. Most of those were relaxed by a learned potential and then loosely by DFT, which in a few left the potential's cell as it was.", "In our tests the cohesive energies of 22 transition metals missed by 0.4 eV per atom on average, and a compound carries its elements' errors in proportion.", "The states at the Fermi level are averaged over about 0.1 eV.", "A label such as Sc1 counts that element's sites, in the structure's order.", "Our list of phases has no other structure of this formula, so none was compared."], "values": {"formation_energy_eV_per_atom": -0.862, "energy_above_hull_meV_per_atom": 19, "cohesive_energy_eV_per_atom": 5.33, "band_gap_eV": 0.0, "states_at_fermi_level_per_eV_per_atom": 0.56, "unenhanced_sommerfeld_coefficient_mJ_per_K2_per_mol_of_atoms": 1.32, "density_g_per_cm3": 6.85, "volume_Å3_per_atom": 16.68, "magnetic_order": "none", "list_of_orders": [{"order": "spins opposed in all of the Ni–Ni pairs at 7.89 Å (0.3 μB on Ni)", "energy_meV_per_magnetic_atom": -5.2}, {"order": "no moments", "energy_meV_per_magnetic_atom": 0}], "dimensions_of_bonding": 3, "is_polar": false, "nearest_neighbours_Å": {"Sc–Rh": 2.73, "Sc–Ni": 2.74, "Sc–Pd": 2.81}, "neighbours": {"Sc1": "1 Ni at 2.74 Å, 4 Rh (3 at 2.77 and 1 at 2.85 Å), 3 Pd at 2.81 Å and 6 Sc (3 at 3.22 and 3 at 3.28 Å)", "Sc2": "4 Rh (1 at 2.73 and 3 at 2.80 Å), 3 Ni at 2.77 Å, 1 Pd at 2.84 Å and 6 Sc (3 at 3.17 and 3 at 3.22 Å)", "Ni": "8 Sc (2 at 2.74 and 6 at 2.77 Å) and 6 Rh at 3.22 Å", "Rh": "8 Sc at 2.73 to 2.85 Å, 3 Ni at 3.22 Å and 3 Pd at 3.22 Å", "Pd": "8 Sc (6 at 2.81 and 2 at 2.84 Å) and 6 Rh at 3.22 Å"}, "lowest_mixture_of_other_formulas": [{"formula": "ScRh", "space_group": "Pm-3m", "share_of_atoms": 0.5, "formation_energy_eV_per_atom": -1.075, "structure_is_from": "the Materials Project"}, {"formula": "ScNi", "space_group": "Pm-3m", "share_of_atoms": 0.25, "formation_energy_eV_per_atom": -0.466, "structure_is_from": "the Materials Project"}, {"formula": "ScPd", "space_group": "Pm-3m", "share_of_atoms": 0.25, "formation_energy_eV_per_atom": -0.908, "structure_is_from": "the Materials Project"}], "energy_above_that_mixture_meV_per_atom": 19}, "structure": {"cell": {"a": 4.552, "c": 22.314}, "sites": [["Sc", "6c", 0, 0, 0.1226], ["Sc", "6c", 0, 0, 0.3729], ["Ni", "3a", 0, 0, 0], ["Rh", "6c", 0, 0, 0.2503], ["Pd", "3b", 0, 0, 0.5]], "relaxed_in": "r²SCAN", "before_relaxation": {"source": "a calculated one from the Alexandria database", "space_group": "R-3m", "cell": {"a": 4.589, "c": 22.439}, "sites": [["Sc", "6c", 0, 0, 0.1226], ["Sc", "6c", 0, 0, 0.3729], ["Ni", "3a", 0, 0, 0], ["Rh", "6c", 0, 0, 0.2502], ["Pd", "3b", 0, 0, 0.5]]}}, "notes_on_the_results": {"notes": ["The formation energy is relative to hcp Sc (ferromagnetic in r²SCAN, unlike the real metal; the moments lower that metal by about 40 meV per Sc atom), ferromagnetic fcc Ni, fcc Rh and fcc Pd (ferromagnetic in r²SCAN, unlike the real metal; the moments lower that metal by about 10 meV per Pd atom).", "This is the lowest state found from six collinear starts. The list's distances and energies, per Ni, are from rougher runs with fewer k-points, on the structure relaxed from parallel spins. With the two compared states relaxed and with the full k-points, none of them keeps its moments."]}, "run_times": {"relaxation_and_ground_state": ["The learned potential PET-OMat, first guess at the structure, which DFT may not use (8 atoms): 10 s on 4 vCPUs (AMD EPYC).", "r²SCAN single point, 7 runs: from 7 s (8 atoms, 256 k-points, light settings) to 31 s (16 atoms, 128 k-points, spin-polarised, light settings) on 4 vCPUs (AMD EPYC), summing to 2.1 min.", "r²SCAN single point, 4 runs (16 atoms, spin-polarised): from 15 s (128 k-points, light settings) to 40 s (432 k-points) on 16 vCPUs (AMD EPYC), summing to 1.9 min.", "r²SCAN relaxation (8 atoms, 256 k-points, 4 steps): 17 s on 4 vCPUs (AMD EPYC).", "r²SCAN single point with band energies (8 atoms, 392 k-points, bands at 180 k-points): 8 s on 16 vCPUs (AMD EPYC).", "Together these used 43 vCPU-minutes."]}}